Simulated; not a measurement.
{"formula": "CsGdNiO3", "space_group": "Cmcm", "property": "refractive index and optical absorption", "method": {"name": "r²SCAN+U by independent particles, moved to HSE06's gap, without excitons, local fields, phonons or spin–orbit coupling", "program": "dft", "known_error": "We have no test on magnets, and in our tests on 54 other crystals with direct gaps over 1.2 eV, it missed the refractive index measured below the gap by 3% on average."}, "notes": ["In a magnet one shift for all transitions is crude, and those within an ion's own shell, which colour many such crystals, are missing. Its magnetic order, with its orbitals, has less symmetry than the given structure, and so adds to any difference between polarisations. Domains, or warmth, would average that part out. r²SCAN+U misplaces the f levels of Gd, so the transitions from or to them are unreliable.", "The onsets share the error of HSE06's gap. In our tests on 44 magnetic insulators of 3d metals, HSE06 missed the measured gap, mostly an edge of absorption, by 0.7 eV on average, and was usually too wide.", "The remaining notes are on the crystal's structure and ground state.", "In our tests on oxides, the gap in r²SCAN with a U missed measured ones by 0.5 eV on average, and was about as often too wide as too narrow.", "r²SCAN+U can choose the wrong magnetic order, or give one to a crystal that really has none."], "caution": "Some of these results are doubtful; see the notes after them.", "values": {"refractive_index_at_long_wavelengths": 1.88, "electronic_permittivity": 3.52, "refractive_index_at_589_nm": 1.92, "refractive_index_at_589_nm_by_polarisation": {"along a": 1.95, "along b": 1.84, "along c": 1.96}, "birefringence_at_long_wavelengths": 0.107, "birefringence_at_589_nm": 0.126, "abbe_number": 28, "onset_of_direct_absorption_at_1_per_μm_eV": 3.62, "onset_above_band_gap_eV": 0.15, "onset_of_direct_absorption_at_10_per_μm_eV": 5.04, "direct_absorption_at_589_nm_per_μm": 0, "efficiency_of_an_ideal_solar_cell_0.5_μm_thick_by_direct_absorption_percent": 0.8}, "structure": {"cell": {"a": 3.566, "b": 13.34, "c": 9.311}, "sites": [["Cs", "4c", 0, 0.2798, 0.25], ["Gd", "4a", 0, 0, 0], ["Ni", "4c", 0, 0.5568, 0.25], ["O", "4c", 0, 0.9775, 0.25], ["O", "8f", 0, 0.3958, 0.5551]], "relaxed_in": "r²SCAN+U (U = 2.4 eV on Ni)", "starting_structure": "a calculated one from the Open Quantum Materials Database"}, "ground_state": {"method": "r²SCAN+U", "program": "dft", "energy_above_hull_meV_per_atom": 97, "magnetic_order": "antiferromagnetic"}, "notes_on_the_results": {"notes": ["Every transition is moved up by 1.16 eV, which makes the least direct gap 3.55 eV, as in HSE06. The band gap in HSE06 is 3.47 eV, and without phonons nothing is absorbed between the two.", "The transition across r²SCAN+U's least direct gap is forbidden or nearly so: its Kane energy 2|p|²/m is under 0.01 eV. No transition at that point up to 3.0 eV higher has a mean Kane energy of 1 eV.", "Some polarisation reaches 1 per μm at 3.59 eV, and at 3.94 eV all of them do, a spread of 0.34 eV. By axis, it is first reached at 3.88 eV along a, 3.92 eV along b and 3.60 eV along c.", "Up to 11 eV, the mean ε₂, smoothed by 0.1 eV, has peaks of 0.61 at 4.1 eV and 3.5 at 8.2 eV.", "The order of its spins splits polarisations that the given structure makes alike, so the spread of the onsets is unsure, and the birefringence may owe something to that order.", "The remaining notes are on the crystal's structure and ground state.", "In rougher runs, whose k-points may differ, another magnetic order lies only 2.8 meV per Gd or Ni atom above the one that is given, and has a gap in r²SCAN+U that is about 0.6 eV narrower."]}, "run_times": {"this_property": ["HSE06 single point with band energies (24 atoms, 18 k-points, bands at 6 k-points, spin-polarised): 44 s on 16 vCPUs (AMD EPYC).", "r²SCAN+U single point with independent-particle optics (24 atoms, 96 k-points, 281 bands, k·p interpolation between the k-points, spin-polarised): 6.1 min on 16 vCPUs (Intel Xeon).", "r²SCAN+U single point with independent-particle optics (24 atoms, 96 k-points, 1 k-point for the optics, 106 empty bands, spin-polarised): 2.3 min on 16 vCPUs (Intel Xeon).", "Together these used 2.4 vCPU-hours."]}}